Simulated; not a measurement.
{"formula": "VCu5Al2", "space_group": "P4/mmm", "property": "magnetocrystalline anisotropy and orbital moments", "method": {"name": "r²SCAN with spin–orbit coupling, in the projected form, by second variation, summed by tetrahedra", "program": "dft", "known_error": "On 20 ferromagnetic metals in our tests, given their measured structures and orders, it had the measured easy direction for 16 and the anisotropy constant within a factor of two for 10, but another order can reverse its sign. r²SCAN has no unique form for spins that can tilt. On 60 random magnets with small cells, in the DFT code but with smearing, older PAW data and coarser k-meshes, the spin–orbit part in its multicollinear form, which we trust less, differed from the projected form's by a median of 21%, and had the other sign for 6. In the projected form, second variation came within 10% of self-consistent runs for 56 of the 58 of those that had both."}, "notes": ["In the calculated order, spins are opposed in all of the V–V pairs at 4.12 Å and in none at 5.83 Å. The real crystal's pattern can be another.", "The anisotropy is for 0 K, and includes the dipolar energy. We haven't tested the orbital moments against measurements.", "The remaining notes are on the crystal's structure and ground state.", "r²SCAN can give a metal moments that are too large, or that the real one lacks, and can choose the wrong order."], "structure": {"cell": {"a": 4.12, "c": 5.946}, "sites": [["V", "1a", 0, 0, 0], ["Cu", "1d", 0.5, 0.5, 0.5], ["Cu", "4i", 0, 0.5, 0.257], ["Al", "1b", 0, 0, 0.5], ["Al", "1c", 0.5, 0.5, 0]], "relaxed_in": "r²SCAN", "starting_structure": "a calculated one from the Open Quantum Materials Database"}, "values": {"anisotropy_constant_MJ_per_m3": -0.045, "anisotropy_energy_meV_per_magnetic_atom": -0.028, "easy_plane_at_right_angles_to": "c", "direction_is_clear_of_the_k_point_error": true, "orbital_moments_μB": {"spins along c": {"V": -0.009}, "spins along a": {"V": -0.021}}}, "ground_state": {"method": "r²SCAN", "program": "dft", "energy_above_hull_meV_per_atom": 65, "magnetic_order": "antiferromagnetic"}, "notes_on_the_results": {"notes": ["Spin–orbit coupling is added to the collinear state by second variation. In r²SCAN the spin moments within atomic spheres are V ±1.89 μB.", "The spins lie in the plane at right angles to c. Along c they cost 0.0283 meV per magnetic atom more, so K = −0.045 MJ/m³, to within about 0.002 from the k-points and how they are summed.", "In meV per magnetic atom, the energy along a less that along c is made of −0.0331 from spin–orbit coupling in second variation with smearing, +0.0001 from removing the smearing and +0.0047 from the dipolar fields between the atoms (without a sample's shape). Half the change in each element's spin–orbit energy is V −0.0452, Cu +0.0099, Al +0.0025. That splits what two elements cause together equally between them, and would add up to the first part if second order were exact.", "Orbital moments are means over a site's atoms, projected on orthogonalised (Löwdin) atomic orbitals, in second variation, and positive where parallel to the atom's spin.", "The dipolar part is summed over the spin density of the run without spin–orbit coupling. It leaves out each atom's field on itself, taking an atom to be all the points that lie nearest to it. With touching spheres as the atoms, it would be +0.0046 meV per magnetic atom, in place of +0.0047.", "In its projected form, r²SCAN sees the spin density only along the direction that is being tested, so a tilt of the spins away from that direction has no exchange field.", "The finest k-mesh has 1,960 points. The directions' energies are summed on it by tetrahedra, which have no smearing but converge more slowly with the k-mesh. The density, the spin and orbital moments and the elements' shares have a Gaussian smearing of 0.1 eV. The PAW data and the cutoff, of 495 eV, are the defaults of the DFT code."]}, "run_times": {"this_property": ["r²SCAN single point (16 atoms, 245 k-points, spin-polarised): 51 s on 4 vCPUs (Intel Xeon).", "NumPy and SciPy, dipolar sum over the spin density: 17 s on 4 vCPUs (Intel Xeon).", "r²SCAN single point with force-theorem magnetic anisotropy, continued from the converged state (16 atoms, 245 k-points, 1,960-point k-mesh for the non-self-consistent bands, spin-polarised): 9.9 min on 4 vCPUs (Intel Xeon).", "Together these used 44 vCPU-minutes."]}}